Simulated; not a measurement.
{"formula": "Ni15In4Si", "space_group": "P4/mmm", "property": "band gap", "method": {"name": "HSE06, without phonons or spin–orbit coupling", "program": "dft", "known_error": "In our tests HSE06 closed several narrow gaps, of up to 0.3 eV, and an optical one of 0.75 eV. A zero can also be false where the real crystal has a lower symmetry."}, "caution": "The crystal's structure or ground state is in some doubt; see the notes after the results.", "structure": {"cell": {"a": 3.666, "c": 18.147}, "sites": [["Ni", "1a", 0, 0, 0], ["Ni", "2e", 0, 0.5, 0.5], ["Ni", "2g", 0, 0, 0.1904], ["Ni", "2g", 0, 0, 0.3969], ["Ni", "4i", 0, 0.5, 0.0858], ["Ni", "4i", 0, 0.5, 0.2942], ["In", "2h", 0.5, 0.5, 0.1912], ["In", "2h", 0.5, 0.5, 0.3969], ["Si", "1c", 0.5, 0.5, 0]], "relaxed_in": "r²SCAN", "starting_structure": "a guess, made by putting other elements into a known structure and scaling its cell"}, "values": {"band_gap_eV": 0.0}, "ground_state": {"method": "r²SCAN", "program": "dft", "energy_above_hull_meV_per_atom": 62, "band_gap_eV": 0.0, "magnetic_order": "ferromagnetic", "kind_of_order_is_decided_in_this_method": false}, "notes_on_the_results": {"notes": ["Neither spin has a gap at the Fermi level in HSE06.", "The remaining notes are on the crystal's structure and ground state.", "The magnetic order is undecided, since the lowest states are too close to rank with confidence. DFT often gives a metal weak moments that the real one lacks, so this one's may not be real."]}, "run_times": {"this_property": ["HSE06 single point with band energies (20 atoms, 98 k-points, bands at 9 k-points, spin-polarised): 1.8 min on 32 vCPUs (Intel Xeon).", "HSE06 single point (20 atoms, 98 k-points, spin-polarised): 4.0 min on 16 vCPUs (Intel Xeon).", "Together these used 2.0 vCPU-hours."]}}